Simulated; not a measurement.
{"formula": "CsOsH2Br8", "space_group": "P-1", "property": "effective masses", "method": {"name": "r²SCAN+rVV10 without spin–orbit coupling or phonons, as the bare bands' conductivity masses, averaged over each edge's carriers at 300 K", "program": "The DFT code and BoltzTraP2 26.3.1"}, "notes": ["A carrier's mass is the harmonic mean over directions.", "The distance to the next band is the least at one k-point, among the states within 0.1 eV of the edge.", "Spin–orbit coupling on its heavy atoms can change the masses markedly.", "The moments are held in their order, which a real crystal may have lost at 300 K. Another order, even of nearly the same energy, can halve or double a heavy mass.", "The remaining notes are on the crystal's structure and ground state.", "Without a U, the gap in r²SCAN+rVV10 of a compound with moments on an open d shell can be several times too narrow.", "With spin–orbit coupling a gap in r²SCAN+rVV10 is usually too narrow, so it needn't be nearer the real one than the gap without.", "The magnetic orders were compared without spin–orbit coupling, which is strong on Os, and can change which is lowest.", "r²SCAN+rVV10 can choose the wrong magnetic order, or give one to a crystal that really has none."], "caution": "Some of these results are doubtful; see the notes after them.", "values": {"electron_mass_mₑ": 4.1, "electron_masses_by_direction_mₑ": {"along a": 1.5, "at 18° from the normal to the ab plane": 20, "at 29° from the normal to the ac plane": 34}, "electron_density_of_states_mass_mₑ": 4.9, "effective_density_of_conduction_states_at_300_K_per_cm3": 2.7e+20, "distance_to_the_next_conduction_band_of_its_spin_eV": 0.08, "hole_mass_mₑ": 7.9, "hole_masses_by_direction_mₑ": {"at 18° from the normal to the ac plane": 5.5, "at 9° from a": 7.2, "at 9° from the normal to the ab plane": 16}, "hole_density_of_states_mass_mₑ": 6.6, "effective_density_of_valence_states_at_300_K_per_cm3": 4.3e+20, "distance_to_the_next_valence_band_of_its_spin_eV": 0.0}, "structure": {"cell": {"a": 6.557, "b": 6.576, "c": 9.179, "alpha": 77.98, "beta": 83.99, "gamma": 60.37}, "sites": [["Cs", "1a", 0, 0, 0], ["Os", "1g", 0, 0.5, 0.5], ["H", "2i", 0.3316, 0.3906, 0.1484], ["Br", "2i", -0.0011, 0.7682, 0.649], ["Br", "2i", 0.3046, 0.155, 0.6617], ["Br", "2i", 0.3146, 0.5417, 0.3404], ["Br", "2i", 0.3405, 0.3288, 0.0012]], "relaxed_in": "r²SCAN+rVV10", "starting_structure": "a calculated one from the Alexandria database"}, "ground_state": {"method": "r²SCAN+rVV10", "program": "dft", "energy_above_hull_meV_per_atom": 4, "magnetic_order": "antiferromagnetic"}, "notes_on_the_results": {"notes": ["The gap of these bands, 0.90 eV, is well under HSE06's, 1.62, so their edges may be other states than the real ones, or have other shapes.", "The magnetic cell is twice as large as the crystal's primitive cell. That folds the bands, so the next band can be the same one, brought from another wavevector."], "on_the_method": {"known_error": "We have no test on magnets or on bands as narrow as its electrons' and holes', whose masses depend strongly on the functional, and whose real carriers often hop as small polarons."}}, "run_times": {"this_property": ["r²SCAN+rVV10 single point with band energies, 5 runs (24 atoms, 72 k-points, spin-polarised): from 40 s (bands at 50 k-points) to 1.8 min (bands at 259 k-points) on 16 vCPUs, summing to 6.4 min.", "BoltzTraP2, band interpolation and Boltzmann transport (24 atoms, 22 bands, 564 irreducible k-points): 10 s on 4 vCPUs (AMD EPYC).", "Together these used 1.7 vCPU-hours."]}}